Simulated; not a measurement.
{"formula": "Zn4(P2S6)3", "space_group": "C2/m", "property": "point defect", "of": {"defect": "Br on S's site", "site": ["S", "8j", 0.0842, 0.3498, 0.3419]}, "method": {"name": "HSE06 supercell at one k-point, with the atoms held where r²SCAN+rVV10 left them after a search in PBEsol, and corrected for its size", "program": "VASP 6.6.1, with our DFT code for the band gap and the permittivities, and pydefect 0.10.1 for the correction", "known_error": "Twenty donors' levels were 0.13 eV from measured ones on average, but the eight deeper than 0.1 eV were 0.3 off and the worst 1.2."}, "notes": ["Only the nearest neighbours are listed, so longer bonds may be left out.", "The remaining notes are on the crystal's structure and ground state.", "The gap in r²SCAN+rVV10 is typically 20 to 30% too narrow, by our tests."], "caution": "Some of these results are doubtful; see the notes after them.", "values": {"host_band_gap_eV": 2.77, "stable_charges": [1, 0, -1], "transition_levels": [{"charges": "+1/0", "above_valence_band_eV": 1.6, "below_conduction_band_eV": 1.17}, {"charges": "0/-1", "above_valence_band_eV": 1.7, "below_conduction_band_eV": 1.07}]}, "structure": {"cell": {"a": 18.169, "b": 10.608, "c": 6.531, "beta": 95.74}, "sites": [["Zn", "8j", 0.1255, 0.1738, 0.1751], ["P", "4i", 0.0241, 0, 0.8495], ["P", "4i", 0.2805, 0, 0.1228], ["P", "4i", 0.3751, 0, 0.7923], ["S", "4i", 0.0733, 0, 0.3441], ["S", "4i", 0.2583, 0, 0.7954], ["S", "4i", 0.3966, 0, 0.119], ["S", "8j", 0.0804, 0.1621, 0.829], ["S", "8j", 0.0842, 0.3498, 0.3419], ["S", "8j", 0.2474, 0.3383, 0.7469]], "relaxed_in": "r²SCAN+rVV10", "starting_structure": "a measured one from the Crystallography Open Database"}, "ground_state": {"method": "r²SCAN+rVV10", "program": "our DFT code", "energy_above_hull_meV_per_atom": 0, "magnetic_order": "none"}, "notes_on_the_results": {"notes": ["Charges from +1 to −1 were calculated, in a supercell of 56 atoms whose images lie 10.6 Å apart. There, at one mean-value k-point, away from Γ, VASP relaxed 14 defect structures with PBEsol, and then, with r²SCAN+rVV10, the best at each charge that the defect held. A relaxation stops, often at its first step in the second functional, once it is predicted to gain under 4 meV more in the first or 8 meV in the second, and that gain is counted. One that runs out of steps may have up to 50 meV left. The size correction (after Kumagai and Oba) uses a static permittivity of 4.8 to 7.5 by axis. Of three sites it is on the one that is lowest at a charge of +1, by 0.37 and 0.61 eV in PBEsol. Its other charges were started only there, and on another site its levels may differ. Of the six sites that S has, only three were calculated.", "VASP then ran HSE06 on three of the defect's structures and on the perfect cell, with the atoms held. Those are the states that were stable in r²SCAN or might become so, and the hybrid hasn't tested any other charge. The valence-band top is the perfect cell's highest level, moved by r²SCAN's step from its k-point to the true top, and the gap of 2.8 eV is HSE06's by our DFT code.", "As the Fermi level rises through the gap, the defect's charge goes from +1 to 0, then −1. (+1/0) lies 1.60 eV above the valence-band top and 1.17 eV below the conduction-band bottom. (0/−1) lies 1.70 eV above the valence-band top and 1.07 eV below the conduction-band bottom.", "Counting from the valence-band top, the study from r²SCAN+rVV10's energies, in the same gap, has (+1/0) at 1.45 eV; (0/−1) at 1.73 eV.", "At a charge of +1, it has 1 P at 2.26 Å and 1 Zn at 2.59 Å, where S had 1 P at 2.00 Å and 1 Zn at 2.32 Å. At a charge of 0, with one unpaired electron and 79% of the atoms' spin on one P, one Br and one S, it has 1 Zn at 2.43 Å and 1 P at 2.62 Å, where S had 1 P at 2.00 Å and 1 Zn at 2.32 Å, and lies 0.5 Å off the site. At a charge of −1, it has 1 Zn at 2.35 Å, where S had 1 P at 2.00 Å and 1 Zn at 2.32 Å (of which 1 P is now 3.01 Å away), and lies 1.0 Å off the site.", "The charge 0 is stable by only 0.05 eV, which is within this method's error, so it may not be stable at all. HSE06 often makes so wide a gap too narrow, by a few tenths of an eV or, in the widest, by over 2 eV, so levels may lie further from one edge or both than is given, and one just inside the true gap may be missed."]}, "run_times": {"this_property": ["Our DFT code, r²SCAN single point (28 atoms, 24 k-points): 19 s on 4 vCPUs (AMD EPYC).", "Our DFT code, r²SCAN single point (28 atoms, 64 k-points): 10 s on 16 vCPUs (AMD EPYC).", "Our DFT code, r²SCAN single point with band energies, 4 runs (28 atoms): from 8 s (24 k-points, bands at 11 k-points) to 14 s (24 k-points, bands at 47 k-points) on 16 vCPUs (AMD EPYC), summing to 44 s.", "Our DFT code, HSE06 single point with band energies (28 atoms, 30 k-points, bands at 2 k-points): 5.5 min on 32 vCPUs (AMD EPYC).", "Our DFT code, r²SCAN DFPT Γ-point phonons, permittivity and Born charges with their ground state (28 atoms, 30 k-points, further k-points of its own for the field's response): 2.6 min on 16 vCPUs (AMD EPYC).", "pydefect, finite-size charge corrections, 15 runs: 2 to 4 s each on 4 vCPUs (Intel Xeon), summing to 42 s.", "Its runs, timed or not, include those on the perfect crystal, and the semilocal search for the defect's structures."]}}